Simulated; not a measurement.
{"step": "H2* → 2 H*", "covered_by": "I*, 7 in the cell, or 6.2 a nm²", "face": "Mo(110)", "about": "Part of a network of reactions for the thermal atomic layer deposition of Mo on itself. The slab was cut from the crystal at rev-vdW-DF2's lattice (a = 3.149 Å), and is 6.7 Å thick, with its lowest 50% of atoms held. In rev-vdW-DF2's tests of this slab with Cl, CO and an adatom, a finer k-mesh than the energies' moved an energy of adsorption by up to 0.03 eV (1.5%), a wider cell (where the site was the same) by 0.02 eV (0.8%), and more held layers by 0.02 eV (0.9%), where the percentages are of those energies' mean size. ", "method": "Plane-wave PAW DFT in our DFT code. rev-vdW-DF2 made the structures and vibrations, from starts that learned potentials proposed, and r²SCAN+rVV10, optB88-vdW and RPBE are single points on those structures. optB88-vdW is close kin to rev-vdW-DF2, so their agreement shows little. RPBE has no dispersion, so it binds large fragments too weakly, to the slab and to each other. A star marks what is adsorbed. Energies are electronic, with no zero-point energy unless they say so. PET-MAD ran with D3 dispersion. The slab is Mo64, with its lowest 32 atoms held, in a cell of 1.12 nm² by 25 Å, with a dipole correction. Its k-mesh is 2×2 shifted for structures and 3×3 for energies, which are extrapolated from a Gaussian smearing of 0.2 eV. Each energy had a search for lower electronic states. rev-vdW-DF2's also tested for a magnet, and the other methods have spin only where it found one. In a bond or a structure the slab's atoms are marked (s) and the layer's (l), and z is from the slab's highest atom under the layer alone. Atoms count as bonded within 1.22 times the sum of their covalent radii plus 0.1 Å, and hollows of different stacking aren't told apart. Wavenumbers are with the slab held still, so by the reduced mass the stretch of a bond to one of its atoms is too low, by up to about half where that atom is much the lighter. The layer is held still too, so the stretch of a heavy atom's bond to one of its light atoms can be several times too low. The layer's copies are spectators, and whatever the equation names is added to them. Every structure has that same count, which stay whole on the slab but are arranged anew, and its energy is taken against the layer alone, as its own search arranged it, which needn't be the lowest way. What is added can squeeze the spectators into the rest of a small cell, which can cost more than on a wide face at this coverage. Only a metal atom that is added, bare or in a complex, may bond to spectators, and not if one of its ligands is their like. Any other bond to one counts as another species, and so as another step. Whether such a layer would form, or last at a process's temperature, isn't tested here. Each reactant and product is at its lowest found, in a cell of its own with the whole layer. But H2* was sought by landing the free molecule, so a lower form may lie behind a barrier. A path may pass through such a form, and the values still count from the given one.", "the_layer_alone_in_rev-vdW-DF2": {"copies_by_their_bonds": {"I to 3 Mo": 6, "I to 4 Mo": 1}}, "search": "The learned potential PET-MAD began 18 scans and 40 guesses with the bonds half made, tried tops in 112 further arrangements of the spectators, and refined the lowest. DFT tried 2 of its lowest paths, and a lower one may exist. Moves between sites, of the spectators too, are taken to be faster than the step.", "known_errors": ["Against 15 barriers of small molecules on Ru, Rh, Ir and NiAl, derived from measurements (three are those of functionals that match molecular beams, one of them RPBE), the mean absolute error was 0.41 eV (46% of the mean size) in rev-vdW-DF2, 0.50 (55%) in r²SCAN+rVV10, 0.35 (39%) in optB88-vdW and 0.16 (18%) in RPBE. On average rev-vdW-DF2 put the 7 from the gas 0.56 eV (77%) too low, the 5 splittings on the surface 0.29 eV (31%) too low and the 3 recombinations 0.28 eV (22%) too high. In rev-vdW-DF2, 29 differences between them of over 0.2 eV (0.87 on average) were 58% off, and 86% had the right sign. So rev-vdW-DF2 missed our pass mark (0.2 eV and 25%, with differences under 50% off and 85% right in sign). RPBE met it. Trends between faces are barely tested. No measured case had a halogen, a precursor or a large ligand, or was on Mo or a silicide.", "That check is of clean faces. Among spectators only two values were checked, water's binding among O on Ru and CO's barrier to burning among O on Rh (with 0.44 of a layer, against the measured 0.5), and the mean absolute error was 0.18 eV (20% of the mean size) in rev-vdW-DF2, 0.33 (37%) in r²SCAN+rVV10, 0.18 (21%) in optB88-vdW and 0.27 (30%) in RPBE. These are too few for a pass.", "A lower arrangement may exist. A fragment that is no step's reactant has seldom had such a start.", "Of 161 random states and tops on covered faces, a search twice as long from another seed found one lower by over 0.1 eV for 29 (18%), by 1.12 eV at most, and only a higher one for 25. It found one for 1 of the 2 that had none.", "In 14 random cases with no spin in the narrower cells, VASP's r²SCAN+rVV10 gave the saddles' heights over their two ends within 0.008 eV of this program's on average (1.0% of their mean size), and 0.04 eV at worst."], "outcome": "The top is a saddle that was converged on DFT's forces, with a negative curvature along its mode. DFT relaxations from its two sides gave the structures before and after it. Those could stop at 0.05 eV/Å, so either may be a shelf and no true minimum.", "top_above_the_reactants_eV": {"covered": {"rev-vdW-DF2": 0.06, "r²SCAN+rVV10": 0.05, "optB88-vdW": 0.09, "RPBE": 0.08, "range": "0.04 eV, of values near zero (0.04 eV without RPBE)"}, "clean": {"rev-vdW-DF2": 0.07, "r²SCAN+rVV10": 0.05, "optB88-vdW": 0.09, "RPBE": 0.07}}, "top_above_the_free_molecule_eV": {"covered": {"rev-vdW-DF2": -0.12, "r²SCAN+rVV10": -0.2, "optB88-vdW": -0.03, "RPBE": 0.2, "range": "0.40 eV, 291% of their mean size (0.17 eV without RPBE)", "signs": "differ, but only by RPBE's"}, "clean": {"rev-vdW-DF2": -0.33, "r²SCAN+rVV10": -0.45, "optB88-vdW": -0.27, "RPBE": -0.14}}, "top_above_the_products_eV": {"covered": {"rev-vdW-DF2": 1.08, "r²SCAN+rVV10": 1.24, "optB88-vdW": 1.07, "RPBE": 1.07, "range": "0.17 eV, 15% of their mean size (0.17 eV without RPBE)"}, "clean": {"rev-vdW-DF2": 1.08, "r²SCAN+rVV10": 1.18, "optB88-vdW": 1.08, "RPBE": 1.02}}, "reaction_energy_eV": {"covered": {"rev-vdW-DF2": -1.02, "r²SCAN+rVV10": -1.19, "optB88-vdW": -0.98, "RPBE": -0.99, "range": "0.21 eV, 20% of their mean size (0.21 eV without RPBE)", "signs": "agree"}, "clean": {"rev-vdW-DF2": -1.01, "r²SCAN+rVV10": -1.13, "optB88-vdW": -0.99, "RPBE": -0.95}}, "rise_of_the_top_from_the_clean_face_eV": {"rev-vdW-DF2": 0.22, "r²SCAN+rVV10": 0.25, "optB88-vdW": 0.23, "RPBE": 0.34, "range": "0.12 eV, 46% of their mean size (0.03 eV without RPBE)", "signs": "agree"}, "entrance": "PET-MAD pressed the molecule through the layer onto the slab and lifted it off in several ways, and DFT relaxed only the highest point of the lowest one or two, with the height of its centre held and springs that keep its bonds from stretching far, which can raise it. A point whose layer then moved by over 0.8 Å is passed over, so the easiest way in may be lower. It lay 4.2 Å from the slab, and at 0.09 eV against the free molecule in rev-vdW-DF2. So no clear barrier over the gas was seen, but the potential may hide one further in.", "rates": {"about": "By transition-state theory, at kT/h over the highest in free energy of the top and the two sides, with no tunnelling, diffusion or count of equivalent paths. Where two fragments meet, a constant is per site, and is to be multiplied by both coverages. The adsorbate's atoms vibrate harmonically on a rigid slab, with imaginary modes and those under 50 cm⁻¹ raised to that, which understates the entropy of what is loosely bound. They leave out the layer's own vibrations and the entropy of its arrangements.", "°C": [200, 300, 400], "forward": {"rev-vdW-DF2_zero_point_change_to_the_top_eV": -0.09, "rev-vdW-DF2_prefactor_over_the_top_at_300_°C_per_s": "6.4e+12", "log10_rate_constant_per_s": {"rev-vdW-DF2": [13.0, 13.0, 13.0], "r²SCAN+rVV10": [13.0, 13.1, 13.1], "optB88-vdW": [12.7, 12.8, 12.8], "RPBE": [12.8, 12.9, 12.9], "range": [0.3, 0.3, 0.3], "range_without_RPBE": [0.3, 0.3, 0.3]}}, "backward": {"rev-vdW-DF2_zero_point_change_to_the_top_eV": -0.1, "rev-vdW-DF2_prefactor_over_the_top_at_300_°C_per_s": "3.4e+13", "log10_rate_constant_per_s": {"rev-vdW-DF2": [2.9, 4.9, 6.3], "r²SCAN+rVV10": [1.1, 3.5, 5.1], "optB88-vdW": [3.1, 5.0, 6.4], "RPBE": [3.0, 5.0, 6.4], "range": [2.0, 1.5, 1.3], "range_without_RPBE": [2.0, 1.5, 1.3]}}, "from_the_gas": {"about": "Of an ideal gas that is trapped at every collision, and then either leaves or takes this step, on 15 sites a nm². It assumes a free way to where the path begins, which may be a ready hole in the layer, so the real chance may be orders of magnitude lower.", "collisions_per_site_and_s_at_10_Pa": [57000.0, 52000.0, 48000.0], "log10_chance_per_collision_if_the_way_in_is_free": {"rev-vdW-DF2": [-0.4, -0.5, -0.6], "r²SCAN+rVV10": [-0.1, -0.2, -0.2], "optB88-vdW": [-1.0, -1.1, -1.1], "RPBE": [-3.5, -3.1, -2.8], "range": [3.4, 2.9, 2.6], "range_without_RPBE": [0.9, 0.9, 0.9]}}}, "in_rev-vdW-DF2": {"apart": {"H2*": "H to 1 Mo (×2)", "H*": "H to 3 Mo"}, "along_the_path": {"before": {"eV_against_the_top_on_the_structures_mesh": -0.06, "parting_H1–H2_Å": 0.86, "bonded": "H to 1 Mo (×2)"}, "top": {"eV_against_the_top_on_the_structures_mesh": 0.0, "parting_H1–H2_Å": 1.13, "bonded": "H to 2 Mo; H to 1 Mo"}, "after": {"eV_against_the_top_on_the_structures_mesh": -0.77, "parting_H1–H2_Å": 2.97, "bonded": "H to 3 Mo (×2)"}}, "at_the_top": {"bonds_to_the_slab_Å": {"H1–Mo(s)": [1.82, 2.16], "H2–Mo(s)": [1.79]}, "bader_charge_e": -0.36, "bader_charges_e": {"H1": -0.18, "H2": -0.18}, "work_function_eV": {"the_layer_alone": 4.12, "with_it": 4.1}, "wavenumbers_cm-1": "796i 270 342 563 1583 1696", "to_the_nearest_spectators_Å": ["H1–I(l) 3.32", "H2–I(l) 3.41", "H2–I(l) 3.43"], "structure_Å": "H1 0.00 0.00 1.32; H2 1.07 -0.09 1.65; Mo(s) -1.61 -0.16 -0.11; Mo(s) 1.09 -0.15 -0.13; I(l) -3.11 -0.76 2.22; I(l) 3.90 1.72 2.25; I(l) 3.82 -2.06 2.24"}}, "notes": ["In RPBE the reactant lies above the free molecule at this structure, so barriers and rates from that state mean little there."], "doubts": ["Some of these results are doubtful; see the notes after them."], "notes_on_the_results": {"doubts": ["On PET-MAD 17 of 40 starts of H2* on the clean face broke up, so it may split as it lands. Its state is only the lowest that stayed whole."]}, "run_times": ["a search for a fragment's layers with the learned potential PET-MAD (74 atoms): 528 s on 16 vCPUs (AMD EPYC).", "anneals by molecular dynamics, and relaxations with a learned potential, and not DFT (71 atoms): 73 s on one shared H100.", "relaxations with a learned potential, and not DFT (71 atoms): 1 s on one shared H100.", "rev-vdW-DF2 relaxation of a slab in our DFT code, 4 runs (71 atoms): 49 to 97 s each on 16 vCPUs (AMD EPYC).", "rev-vdW-DF2 single point on a slab in our DFT code, with a search for lower electronic states, 4 runs (71 to 73 atoms): 24 to 328 s each on 16 vCPUs (AMD EPYC).", "a search for a fragment's poses with the learned potential PET-MAD (66 atoms): 113 s on 16 vCPUs (AMD EPYC).", "a search for a step's saddles with the learned potential PET-MAD, 2 runs (66 to 73 atoms): 154 to 966 s each on 16 vCPUs (AMD EPYC).", "a search for a fragment's poses among spectators with the learned potential PET-MAD (73 atoms): 261 s on 16 vCPUs (AMD EPYC).", "rev-vdW-DF2 search for a saddle and its ends in our DFT code, with the learned potential PET-MAD choosing the steps (73 atoms): 1,771 s on 16 vCPUs (Intel Xeon).", "r²SCAN+rVV10 single point on a slab in our DFT code, with a search for lower electronic states, 2 runs (71 to 73 atoms): 153 to 271 s each on 16 vCPUs (AMD EPYC).", "optB88-vdW single point on a slab in our DFT code, with a search for lower electronic states, 2 runs (71 to 73 atoms): 50 to 72 s each on 16 vCPUs (AMD EPYC).", "RPBE single point on a slab in our DFT code, with a search for lower electronic states, 2 runs (71 to 73 atoms): 38 to 57 s each on 16 vCPUs (AMD EPYC).", "rev-vdW-DF2 force constants of an adsorbate by finite differences in our DFT code (73 atoms): 206 s on 16 vCPUs (AMD EPYC)."]}